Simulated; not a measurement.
{"material": "amorphous Ge₅₀Sb₅Se₂₇Te₁₈", "family": "selector and phase-change alloys", "design": {"base": "Ge", "second": "Te", "second_percent": 18, "third": "Sb", "third_percent": 5, "fourth": "Se", "fourth_percent": 27}, "nominal_atomic_percent": {"Ge": 50.0, "Sb": 5.0, "Se": 27.0, "Te": 18.0}, "method": "One cell of this glass, which learned potentials quenched from the melt and DFT then relaxed. One cell's values scatter about the glass's. The melts were cooled under a load, which was chosen to bring six trial glasses near their measured densities. So fast a quench leaves more disorder than a real glass has, and the composition may really crystallise or unmix. VASP then calculated the cells in r²SCAN+rVV10 at one k-point, without spin. A cell counts as relaxed if no force is over 0.15 eV/Å. A learned potential proposes how the ions follow a strain or a field, and directions in which it slides are pinned. That can leave one cell's modulus a fifth too high. The moduli are Voigt's averages, an upper bound. Neighbours are counted within 0.4 Å of the sum of their covalent radii but not across four-membered rings, and their means are over the atoms. The mean bond length averages each kind of bond's median. The formation energy is from the elements' crystals and molecules, whose runs had their own cutoff and k-meshes, with no correction. The electrons' responses are plain r²SCAN's. The spectrum is of independent electrons on a finer mesh, with the empty bands raised by HSE06's shift. Tauc's line is fitted where α is 100,000 to 400,000 per cm. The index is at 1550 nm, from that spectrum alone. The index leaves out the defects' absorption, below the Tauc gap or under 0.25 eV in r²SCAN. A nearly gapless cell's index can be a fifth from the others'.", "check_against_measurements": {"summary": "Against measurements on chalcogenide films and glasses, this method's mean error, and its root-mean-square error in a change, were: density 3% low and 4% (32 cases, and 1 with no value); Young's modulus 14% low and 20% (32 cases); index 7% high and 11% (18 cases); dielectric constant κ 4% high and 24% (8 cases, and 2 with no value); Tauc gap 22% low and 29% (27 cases). Over amorphous materials of all sorts, they were 1% high and 2% for 50 bond lengths, and 1% high and 13% for 53 coordination numbers. Between like materials the Tauc gap did no better than predicting no change. There were too few cases to judge dielectric constant κ. No formation energy or thermal conductivity was compared.", "properties": {"density": {"bar": "met", "least_change_taken_as_resolved": "10%"}, "Young's modulus": {"bar": "missed, with an error in a change of 20%, against a bar of 13% and 44% for predicting no change", "least_change_taken_as_resolved": "22%"}, "refractive index": {"bar": "missed, with an error in a change of 11%, against a bar of 3.5% and 22% for predicting no change", "least_change_taken_as_resolved": "13%"}, "mean bond length": {"bar": "missed, with an error in a change of 2.7% among films, against a bar of 2% and 22% for predicting no change", "least_change_taken_as_resolved": "4%"}, "mean coordination number": {"bar": "missed, with an error in a change of 13% (15% among films), against a bar of 10% and 69% for predicting no change", "least_change_taken_as_resolved": "17%"}}, "failed": {"Tauc gap, between like materials": "an error in a change of 29%, against a bar of 9% and 24% for predicting no change"}}, "doubts": ["Its gap in r²SCAN is under 0.25 eV on the spectrum's finer mesh, and defect levels often inflate such a cell's ε∞, which here is 15.3."], "atoms_in_the_cell": {"Ge": 50, "Sb": 6, "Se": 27, "Te": 18}, "density_g_per_cm3": 5.172, "youngs_modulus_gpa": 26.463, "mean_coordination": 3.069, "mean_bond_length_angstrom": 2.59, "formation_energy_ev_per_atom": -0.017, "static_dielectric_constant": 25.027, "refractive_index": 4.299, "tauc_gap_ev": 0.503, "bulk_modulus_gpa": 21.81, "shear_modulus_gpa": 10.195, "electronic_dielectric_constant": 15.265, "hse06_gap_between_levels_at_gamma_ev": 0.644, "failures": [], "structure_from_the_learned_potential": {"cubic_cell_side_angstrom": 14.164, "positions_angstrom": {"Ge": [[4.581, 5.004, 13.358], [3.404, 12.87, 9.515], [10.518, 5.198, 11.441], [7.802, 10.846, 13.113], [4.452, 2.081, 10.311], [9.204, 14.156, 8.207], [12.981, 5.066, 7.666], [12.399, 14.055, 6.64], [8.117, 2.248, 12.649], [3.626, 10.274, 9.834], [9.902, 7.363, 8.296], [13.54, 9.302, 6.403], [2.74, 6.66, 13.146], [5.733, 6.88, 8.235], [4.48, 1.849, 4.217], [3.266, 3.383, 2.722], [12.713, 11.867, 1.624], [5.746, 9.784, 5.621], [10.785, 6.982, 5.331], [6.455, 5.431, 11.665], [10.14, 0.656, 5.299], [7.097, 10.008, 3.074], [12.657, 6.599, 12.016], [11.209, 3.299, 8.195], [6.971, 11.17, 7.381], [10.192, 11.433, 1.684], [9.082, 11.283, 10.567], [11.657, 12.203, 10.481], [3.758, 8.814, 12.238], [1.355, 10.952, 3.086], [5.534, 11.635, 13.988], [6.867, 8.29, 10.088], [0.953, 6.195, 11.421], [1.714, 6.71, 9.025], [13.897, 11.911, 9.38], [13.101, 3.414, 13.174], [13.522, 13.491, 13.999], [13.817, 1.737, 0.669], [0.637, 1.635, 4.479], [12.854, 2.041, 2.955], [13.53, 8.038, 3.161], [7.502, 13.71, 2.323], [4.362, 13.763, 13.249], [0.735, 9.57, 12.136], [2.691, 0.2, 4.037], [2.105, 2.01, 0.966], [4.855, 4.937, 1.634], [6.344, 5.595, 4.871], [4.139, 13.848, 7.332], [11.799, 4.148, 3.982]], "Sb": [[3.429, 2.651, 12.872], [1.106, 14.019, 10.26], [7.148, 2.001, 4.282], [4.259, 7.404, 2.436], [6.691, 3.65, 6.728], [7.278, 4.432, 2.609]], "Se": [[1.435, 3.902, 4.158], [10.883, 0.734, 2.91], [1.932, 6.952, 1.282], [9.526, 4.972, 9.159], [9.211, 8.243, 10.557], [4.037, 6.268, 4.808], [11.904, 13.823, 12.327], [5.184, 13.854, 10.826], [6.507, 13.527, 7.014], [13.636, 11.913, 6.972], [1.034, 9.877, 9.616], [6.187, 8.331, 12.403], [5.688, 12.003, 2.218], [10.322, 3.218, 5.74], [11.382, 2.938, 11.561], [0.04, 1.529, 6.796], [13.122, 5.74, 5.285], [13.573, 12.416, 3.749], [6.454, 10.755, 9.757], [1.073, 4.555, 8.049], [1.22, 8.937, 4.646], [14.026, 9.883, 1.265], [11.734, 9.214, 4.621], [3.726, 10.087, 0.115], [12.712, 5.499, 0.059], [6.712, 3.015, 10.685], [11.686, 0.136, 8.963]], "Te": [[8.981, 13.15, 0.104], [3.048, 12.296, 5.488], [8.99, 11.851, 4.006], [5.998, 1.491, 0.212], [12.578, 7.384, 8.792], [12.212, 9.166, 12.26], [9.585, 11.389, 7.676], [8.636, 5.088, 13.363], [4.045, 2.465, 6.783], [0.938, 3.534, 11.443], [7.645, 7.816, 5.553], [8.911, 9.247, 0.86], [1.398, 12.358, 12.58], [3.954, 8.807, 7.469], [10.479, 6.033, 2.796], [2.548, 13.653, 1.564], [8.569, 13.964, 10.779], [4.013, 5.572, 9.838]]}}, "structure_relaxed_by_dft": {"cubic_cell_side_angstrom": 14.132, "positions_angstrom": {"Ge": [[4.61, 4.921, 13.255], [3.303, 12.638, 9.513], [10.462, 5.306, 11.352], [7.906, 10.493, 13.176], [4.463, 1.997, 10.119], [9.056, 0.193, 8.231], [12.867, 5.021, 7.615], [12.356, 13.963, 6.532], [8.235, 2.091, 12.449], [3.756, 10.201, 9.987], [9.883, 7.565, 8.186], [13.797, 9.22, 6.444], [2.758, 6.578, 13.079], [5.616, 6.853, 8.164], [4.418, 1.972, 4.342], [3.275, 3.398, 2.679], [12.632, 11.713, 1.74], [5.607, 9.757, 5.662], [10.756, 7.007, 5.314], [6.473, 5.345, 11.534], [10.037, 0.594, 5.189], [7.087, 10.326, 3.355], [12.574, 6.603, 12.067], [11.018, 3.318, 8.092], [6.735, 11.264, 7.46], [10.132, 11.311, 1.897], [9.405, 11.247, 10.695], [11.645, 12.421, 10.426], [3.846, 8.716, 12.223], [1.473, 10.865, 3.078], [5.686, 11.551, 13.876], [6.867, 8.293, 9.961], [0.918, 6.205, 11.353], [1.627, 6.671, 8.903], [13.824, 11.861, 9.446], [13.021, 3.327, 13.108], [13.372, 13.368, 14.059], [13.798, 1.663, 0.68], [0.653, 1.651, 4.435], [12.813, 2.015, 2.939], [13.554, 7.944, 3.162], [7.599, 14.006, 1.908], [4.397, 13.627, 13.091], [0.586, 9.425, 12.223], [2.737, 0.199, 4.084], [2.137, 2.009, 0.935], [4.886, 4.919, 1.567], [6.456, 5.673, 4.781], [3.755, 13.855, 7.368], [11.738, 4.145, 3.872]], "Sb": [[3.343, 2.621, 12.697], [1.154, 13.811, 10.553], [7.086, 1.999, 4.296], [4.269, 7.401, 2.411], [6.776, 3.773, 6.67], [7.307, 4.365, 2.545]], "Se": [[1.328, 3.977, 3.964], [10.855, 0.668, 2.844], [1.96, 6.925, 1.231], [9.474, 5.144, 9.072], [9.205, 8.321, 10.495], [4.092, 6.165, 4.751], [12.074, 14.063, 12.192], [5.128, 13.759, 10.695], [6.202, 13.583, 7.202], [13.697, 11.896, 7.045], [0.819, 9.791, 9.77], [6.211, 8.116, 12.303], [5.884, 12.209, 2.105], [10.243, 3.22, 5.605], [11.406, 3.056, 11.31], [14.069, 1.582, 6.716], [13.038, 5.67, 5.246], [13.64, 12.294, 3.796], [6.281, 10.716, 9.865], [0.994, 4.493, 7.98], [1.399, 8.781, 4.53], [14.004, 9.79, 1.29], [11.887, 9.19, 4.739], [3.864, 9.994, 0.131], [12.648, 5.379, 0.081], [6.755, 2.876, 10.544], [11.58, 0.269, 8.85]], "Te": [[9.185, 12.847, 14.124], [3.096, 12.125, 5.397], [9.17, 11.83, 4.27], [6.114, 1.368, 0.054], [12.576, 7.42, 8.673], [12.018, 9.144, 12.473], [9.39, 11.489, 7.869], [8.632, 5.19, 13.275], [4.04, 3.101, 6.682], [0.917, 3.485, 11.377], [7.651, 7.887, 5.666], [8.673, 9.129, 1.323], [1.337, 12.14, 12.805], [3.786, 8.861, 7.622], [10.435, 6.121, 2.749], [2.646, 13.657, 1.571], [8.513, 13.917, 10.808], [3.907, 5.521, 9.797]]}}, "run_times": ["melt and quench on a learned NEP in LAMMPS, and an anneal on PET-MAD-S 1.6, 6 runs (99 to 101 atoms): 821 to 1,364 s each on 4 vCPUs (AMD EPYC, Intel Xeon).", "r²SCAN+rVV10 relaxation in VASP, 6 runs (99 to 101 atoms): 449 to 1,294 s each on 16 vCPUs (AMD EPYC, Intel Xeon).", "r²SCAN response to a field in VASP, 4 runs (99 to 101 atoms): 2,152 to 3,911 s each on 16 vCPUs (AMD EPYC, Intel Xeon).", "r²SCAN+rVV10 force constants in VASP, 4 runs (99 to 101 atoms): 533 to 752 s each on 16 vCPUs (AMD EPYC, Intel Xeon).", "r²SCAN+rVV10 elastic constants in VASP, 6 runs (99 to 101 atoms): 641 to 1,041 s each on 16 vCPUs (AMD EPYC, Intel Xeon).", "HSE06 levels in VASP, 4 runs (99 to 101 atoms): 142 to 230 s each on 16 vCPUs (AMD EPYC, Intel Xeon).", "r²SCAN optical spectrum in VASP, 4 runs (99 to 101 atoms): 441 to 680 s each on 16 vCPUs (AMD EPYC, Intel Xeon)."]}